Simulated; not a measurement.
{"formula": "BiTeSe4", "space_group": "P2/m", "property": "orbital make-up of the electronic states", "method": {"name": "r²SCAN+rVV10, with Löwdin's projections of the states", "program": "our DFT code", "known_error": "In our tests on 61 crystals, our DFT code and VASP agreed within 0.05 eV on a centre and 1 point on a share nine times in ten, but another choice of orbitals often changes a share by 10 to 60% of itself, and typically moves a centre by 0.1 eV, or by 0.3 for an early metal's d and 0.7 for a metal's p."}, "notes": ["Our DFT code projects the states on free atoms' orbitals, made orthogonal by Löwdin's method, and our own script averages over energy, so counts and shares are approximate.", "A shell's centre is the mean energy of the middle 80% of its filled states, over all its element's atoms, and its marks are the means around their 10% and 90% points. Its count includes its share of the bonds, so a formally empty shell has one too.", "Energies are from the Fermi level, and states are counted down to −17 eV. A shell may have gaps between its marks, so its centre is a mean and needn't be a level. Weight in a distant band can pull a mark far out, and the centre too.", "Densities of states are of both spins, and are converged to about 5%, except beside narrow peaks and in dips. Those at the Fermi level are averaged over about 0.1 eV, so beside a steep edge they take in its tail.", "The rest of the states lies in shells that aren't named, such as most elements' outer s, or in no orbital, as between the atoms.", "These states are calculated without spin–orbit coupling, which would split Bi 6p, Se 4p and Te 5p."], "structure": {"cell": {"a": 6.545, "b": 3.935, "c": 6.879, "beta": 110.63}, "sites": [["Bi", "1a", 0, 0, 0], ["Te", "1f", 0, 0.5, 0.5], ["Se", "2m", 0.2764, 0, 0.749], ["Se", "2n", 0.2802, 0.5, 0.2722]], "relaxed_in": "r²SCAN+rVV10", "starting_structure": "a calculated one from the Alexandria database"}, "values": {"filled_shells": {"Bi 6s": {"electrons_per_atom": 1.9, "centre_eV": -10.48, "lower_mark_eV": -13.8, "upper_mark_eV": -4.5}, "Bi 6p": {"electrons_per_atom": 2.4, "centre_eV": null, "lower_mark_eV": null, "upper_mark_eV": -1.8}, "Te 5s": {"electrons_per_atom": 1.9, "centre_eV": -11.61, "lower_mark_eV": -14.9, "upper_mark_eV": -3.6}, "Te 5p": {"electrons_per_atom": 3.2, "centre_eV": null, "lower_mark_eV": null, "upper_mark_eV": -2.7}, "Se 4p": {"electrons_per_atom": 4.4, "centre_eV": -2.34, "lower_mark_eV": -5.5, "upper_mark_eV": -0.6}}, "states_at_the_fermi_level_per_eV_per_atom": 0.5, "mean_states_per_eV_per_atom_in_ranges_from_the_fermi_level": {"−1.5 to 0 eV": 0.81, "−0.3 to 0 eV": 0.49, "0 to 0.3 eV": 0.52, "0 to 1.5 eV": 0.14}, "shares_at_the_fermi_level_percent": {"Se 4p": 83, "Bi 6s": 7, "Te 5s": 5, "Te 5p": 1, "Bi 6p": 1, "the rest": 2}, "states_at_the_fermi_level_per_eV_per_atom_of_its_element": {"Bi 6s": 0.21, "Bi 6p": 0.035, "Te 5s": 0.15, "Te 5p": 0.045, "Se 4p": 0.62}}, "ground_state": {"method": "r²SCAN+rVV10", "program": "our DFT code", "energy_above_hull_meV_per_atom": 96, "magnetic_order": "none"}, "notes_on_the_results": {"notes": ["Part of Bi 6p lies far down, among the s bands, which pull its lower mark down to −12.0 eV, and can pull its centre too, which comes out at −4.17 eV, so neither is given as a value.", "Part of Te 5p lies far down, among the s bands, which pull its lower mark down to −10.4 eV, and can pull its centre too, which comes out at −4.81 eV, so neither is given as a value.", "Within 1.5 eV of the Fermi level the density of states, per eV and atom and averaged over about 0.1 eV, is highest (1.11) at −1.30 eV. It stays above half of that from −2.58 to −0.38 eV, which reaches beyond those 1.5 eV. Unaveraged, it is under 0.002, as in a gap or a very light band, from about +0.53 to +0.88 eV."]}, "run_times": {"this_property": ["Our DFT code, r²SCAN+rVV10 single point with density of states (6 atoms, 324 k-points, 1,870-point k-mesh for the density of states): 25 s on 16 vCPUs (AMD EPYC)."]}}